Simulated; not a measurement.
{"formula": "TaIrSi", "space_group": "P2_1/m", "property": "orbital make-up of the electronic states", "method": {"name": "r²SCAN, with Löwdin's projections of the states", "program": "our DFT code", "known_error": "In our tests on 61 crystals, our DFT code and VASP agreed within 0.05 eV on a centre and 1 point on a share nine times in ten, but another choice of orbitals often changes a share by 10 to 60% of itself, and typically moves a centre by 0.1 eV, or by 0.3 for an early metal's d and 0.7 for a metal's p."}, "notes": ["Our DFT code projects the states on free atoms' orbitals, made orthogonal by Löwdin's method, and our own script averages over energy, so counts and shares are approximate.", "A shell's centre is the mean energy of the middle 80% of its filled states, over all its element's atoms, and its marks are the means around their 10% and 90% points. Its count includes its share of the bonds, so a formally empty shell has one too.", "Energies are from the Fermi level, and states are counted down to −12 eV, or −17 for Ta 5d and Si 3p. A shell may have gaps between its marks, so its centre is a mean and needn't be a level. Weight in a distant band can pull a mark far out, and the centre too.", "Densities of states are of both spins, and are converged to about 5%, except beside narrow peaks and in dips. Those at the Fermi level are averaged over about 0.1 eV, so beside a steep edge they take in its tail.", "The rest of the states lies in shells that aren't named, such as most elements' outer s, or in no orbital, as between the atoms. Most metals' empty p shells aren't projected on, so their neighbours' counts and shares take in part of that weight.", "These states are calculated without spin–orbit coupling, which would split Ir 5d and Ta 5d."], "structure": {"cell": {"a": 6.389, "b": 3.793, "c": 10.939, "beta": 90.59}, "sites": [["Ta", "2e", 0.0183, 0.25, 0.2094], ["Ta", "2e", 0.5293, 0.25, 0.1155], ["Ta", "2e", 0.6496, 0.25, 0.4236], ["Ir", "2e", 0.0176, 0.25, 0.593], ["Ir", "2e", 0.1459, 0.25, 0.9577], ["Ir", "2e", 0.6351, 0.25, 0.7076], ["Si", "2e", 0.2373, 0.25, 0.4158], ["Si", "2e", 0.2731, 0.25, 0.7506], ["Si", "2e", 0.7626, 0.25, 0.9153]], "relaxed_in": "r²SCAN", "starting_structure": "a calculated one from the Alexandria database"}, "values": {"filled_shells": {"Ta 5d": {"electrons_per_atom": 4.1, "centre_eV": -3.18, "lower_mark_eV": -7.4, "upper_mark_eV": -0.7}, "Ir 5d": {"electrons_per_atom": 8.0, "centre_eV": -3.98, "lower_mark_eV": -6.7, "upper_mark_eV": -1.4}, "Si 3p": {"electrons_per_atom": 2.9, "centre_eV": -4.89, "lower_mark_eV": -7.5, "upper_mark_eV": -1.7}}, "states_at_the_fermi_level_per_eV_per_atom": 0.32, "mean_states_per_eV_per_atom_in_ranges_from_the_fermi_level": {"−1.5 to 0 eV": 0.51, "−0.3 to 0 eV": 0.36, "0 to 0.3 eV": 0.3, "0 to 1.5 eV": 0.49}, "shares_at_the_fermi_level_percent": {"Ta 5d": 59, "Ir 5d": 28, "Si 3p": 6, "the rest": 7}, "states_at_the_fermi_level_per_eV_per_atom_of_its_element": {"Ta 5d": 0.55, "Ir 5d": 0.26, "Si 3p": 0.06}}, "ground_state": {"method": "r²SCAN", "program": "our DFT code", "energy_above_hull_meV_per_atom": 47, "magnetic_order": "none"}, "notes_on_the_results": {"notes": ["Within 1.5 eV of the Fermi level the density of states, per eV and atom and averaged over about 0.1 eV, is highest (0.70) at +1.10 eV. Within 1.5 eV of the Fermi level it is lowest (0.28) at +0.10 eV.", "The remaining notes are on the crystal's structure and ground state.", "The crystal lies 47 meV per atom above another structure of this formula, a measured one (COD 7222613) in space group Pnma."]}, "run_times": {"this_property": ["Our DFT code, r²SCAN single point with density of states (18 atoms, 216 k-points, 1,122-point k-mesh for the density of states): 72 s on 16 vCPUs (Intel Xeon)."]}}